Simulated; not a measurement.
{"formula": "BaZn2(SeO3)2Cl2", "space_group": "R-3m", "property": "relaxed structure and formation energy", "method": {"name": "r²SCAN", "program": "dft", "known_error": "On oxides and halides in our tests, it missed measured formation enthalpies by 0.07 eV per atom and volumes by 1% on average. Its competing phases and elements may have used any of our builds. Put on one zero, their energies agreed within 0.13 meV per atom in nine of ten, but about one magnetic run in fifty ended in another state."}, "notes": ["A learned potential took the relaxation's first steps, and DFT finished it. No distortion of lower symmetry was looked for, except any that an order of spins or orbitals brings, so the crystal may be unstable against one.", "The hull is built from a list of measured and predicted phases of these elements, in the same method. Most of those were relaxed by a learned potential and then loosely by DFT, which in a few left the potential's cell as it was.", "Our list of phases has no other structure of this formula, so none was compared.", "The gap in r²SCAN is typically 20 to 30% too narrow, by our tests."], "caution": "Some of these results are doubtful; see the notes after them.", "structure": {"cell": {"a": 5.512, "c": 24.672}, "sites": [["Ba", "3a", 0, 0, 0], ["Zn", "6c", 0, 0, 0.2327], ["Se", "6c", 0, 0, 0.4261], ["Cl", "6c", 0, 0, 0.1416], ["O", "18h", 0.1568, 0.8432, 0.3929]], "relaxed_in": "r²SCAN", "before_relaxation": {"source": "a calculated one from the Open Quantum Materials Database", "space_group": "R-3m", "cell": {"a": 5.524, "c": 24.504}, "sites": [["Ba", "3a", 0, 0, 0], ["Zn", "6c", 0, 0, 0.2319], ["Se", "6c", 0, 0, 0.4264], ["Cl", "6c", 0, 0, 0.1403], ["O", "18h", 0.1577, 0.8423, 0.392]]}}, "values": {"formation_energy_eV_per_atom": -1.611, "energy_above_hull_meV_per_atom": 0, "cohesive_energy_eV_per_atom": 3.89, "band_gap_eV": 4.73, "gap_is_direct": false, "least_direct_gap_eV": 4.81, "density_g_per_cm3": 4.55, "volume_Å3_per_atom": 16.64, "magnetic_order": "none", "dimensions_of_bonding": 3, "is_polar": false, "nearest_neighbours_Å": {"Se–O": 1.71, "Zn–O": 1.97, "Zn–Cl": 2.25, "Ba–O": 3.12}, "neighbours": {"Ba": "12 O at 3.12 Å and 2 Cl at 3.49 Å", "Zn": "3 O at 1.97 Å and 1 Cl at 2.25 Å [ZnO₃Cl tetrahedron, angles 96 to 121°]", "Se": "3 O at 1.71 Å [SeO₃ trigonal pyramid]", "Cl": "1 Zn at 2.25 Å and 1 Ba at 3.49 Å", "O": "1 Se at 1.71 Å, 1 Zn at 1.97 Å (Se–O–Zn 120°) and 2 Ba at 3.12 Å"}, "lowest_mixture_of_other_formulas": [{"formula": "ZnSeO3", "space_group": "Pbca", "share_of_atoms": 0.769, "formation_energy_eV_per_atom": -1.193, "structure_is_from": "the Materials Project"}, {"formula": "BaCl2", "space_group": "Fm-3m", "share_of_atoms": 0.231, "formation_energy_eV_per_atom": -2.951, "structure_is_from": "the Materials Project"}], "energy_above_that_mixture_meV_per_atom": -13}, "notes_on_the_results": {"notes": ["In a separate calculation of its elastic constants at 0 K, a strain lowered the structure's energy, so it came out mechanically unstable. These values are for it undistorted.", "Through its 2 Cl and 12 O, Ba shares edges with 6 Ba, 6 Zn and 6 Se, and corners with 2 Zn. Through its 1 Cl and 3 O, Zn shares edges with 3 Ba, and corners with 1 Ba and 3 Se. Through its 3 O, Se shares edges with 3 Ba, and corners with 3 Zn.", "The formation energy is relative to bcc Ba, hcp Zn, trigonal Se, Cl₂ molecules and O₂ molecules.", "The BaCl₂ in the mixture lies 4 meV per atom below its usual form, which is in space group Pnma (COD 1528836).", "No moments survive from a start with parallel spins.", "The band gap is indirect, from Γ to a point near k = (0.29, 0, 0.92). The least direct gap lies at Γ. Here k is in the reciprocal axes of the conventional cell."]}, "run_times": {"relaxation_and_ground_state": ["The learned potential PET-MAD, first guess at the structure, which DFT may not use (13 atoms): 20 s on 4 vCPUs (AMD EPYC).", "r²SCAN single point, 2 runs (13 atoms): 12 s (49 k-points, spin-polarised) and 12 s (196 k-points) on 4 vCPUs (AMD EPYC).", "r²SCAN relaxation (13 atoms, 49 k-points, 5 steps): 11 s on 4 vCPUs (AMD EPYC).", "r²SCAN single point with band energies, 2 runs (13 atoms, 49 k-points): 9 s (bands at 23 k-points) and 12 s (bands at 36 k-points) on 4 vCPUs (Intel Xeon).", "Together these used 5.1 vCPU-minutes."]}}